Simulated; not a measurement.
{"formula": "Ga2Se2S", "space_group": "Cc", "property": "electronic permittivity and Born charges", "method": {"name": "HSE06 perturbation theory, with the ions held, on the structure from r²SCAN", "program": "dft", "known_error": "In our tests of HSE06 on 19 crystals without moments, the electronic permittivity was typically 2% from the measured one, and at worst 35% too low."}, "notes": ["The indices and the reflectance, at normal incidence, hold well below the gap and above the vibrations, and the polarisability is by Clausius and Mossotti's relation. A single permittivity is a mean over directions, and the single index and the reflectance follow from the mean electronic permittivity. The principal indices are listed lowest first, and the birefringence is their spread.", "Tensors have x along a and y in the plane of a and b, and a Born tensor is that of the atom at its site's listed position, with a row for each direction of the field. An element's sites are numbered in the structure's order.", "The structure's stability wasn't tested in HSE06.", "The remaining notes are on the crystal's structure and ground state.", "The gap in r²SCAN is typically 20 to 30% too narrow, by our tests."], "values": {"electronic_permittivity": 5.96, "refractive_index": 2.44, "principal_refractive_indices": [2.397, 2.43, 2.497], "birefringence": 0.1, "reflectance_below_the_gap": 0.176, "electronic_polarisability_Å3_per_formula_unit": 18.2, "electronic_permittivity_tensor": [[5.82, 0, -0.17], [0, 5.91, 0], [-0.17, 0, 6.16]], "born_charges_e": [{"site": "Ga1", "mean": 2.67, "tensor": [[2.55, 0.48, 0.01], [-0.63, 2.69, 0.32], [-0.34, 0.18, 2.77]]}, {"site": "Ga2", "mean": 2.66, "tensor": [[2.62, 0.57, -0.42], [-0.51, 2.54, 0.19], [0.03, 0.5, 2.82]]}, {"site": "Se1", "mean": -1.79, "tensor": [[-1.3, -0.6, 0.53], [-0.52, -1.95, -0.18], [0.41, -0.19, -2.11]]}, {"site": "Se2", "mean": -1.74, "tensor": [[-2.15, 0.09, 0.02], [0.06, -0.92, 0.43], [0.07, 0.46, -2.15]]}, {"site": "S", "mean": -1.81, "tensor": [[-1.72, -0.66, -0.15], [-0.6, -2.37, 0.08], [-0.17, -0.02, -1.33]]}]}, "structure": {"cell": {"a": 11.625, "b": 6.636, "c": 7.375, "beta": 120.89}, "sites": [["Ga", "4a", 0, 0.0615, 0], ["Ga", "4a", 0.1574, 0.3972, 0.4925], ["Se", "4a", 0.0217, 0.4161, 0.1071], ["Se", "4a", 0.3595, 0.3997, 0.1147], ["S", "4a", 0.1965, 0.0894, 0.6265]], "relaxed_in": "r²SCAN", "starting_structure": "a calculated one from the Open Quantum Materials Database"}, "ground_state": {"method": "r²SCAN", "program": "dft", "energy_above_hull_meV_per_atom": 4, "magnetic_order": "none"}, "run_times": {"this_property": ["HSE06 single point (10 atoms, 3×3×3 k-mesh): 26 s on 16 vCPUs (Intel Xeon).", "HSE06 DFPT permittivity and Born charges with their ground state (10 atoms, 3×3×3 k-mesh, further k-points of its own for the field's response): 6.3 min on 16 vCPUs (Intel Xeon).", "Together these used 1.8 vCPU-hours."]}}